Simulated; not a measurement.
{"what": "Modifying a surface, as before an etch: NH₂ replaced by Cl, on GaN(10-10), with one NH₂ on each top Ga and one H on each top N", "coverage": "1 exchange in the cell, which is 1.0 per nm², or 1/6 for each (1×1) cell of the unreconstructed face", "series": "The coverage changes, through 1, 2, 4 and 6 in the cell.", "method": "Plane-wave PAW DFT in our DFT code, with a smooth cutoff centred on 570 eV, a Γ-centred 2×2 mesh, a dipole correction, and Gaussian smearing of 0.02 eV, extrapolated to zero. Slabs and gases were relaxed in r²SCAN+rVV10. RPBE, rev-vdW-DF2 and HSE06 are single points on the r²SCAN+rVV10 structures and lattice, and of those only rev-vdW-DF2 has dispersion. The cell keeps the untreated lattice, so a modified layer can be strained. Energies have no zero-point, thermal or spin–orbit terms, and none is a barrier. Each slab's energy had a search for lower electronic states, spin-polarised ones included (a lighter one in HSE06). Each gas is the lowest of a few shapes, in each functional's own lowest spin, which needn't be the measured ground state.", "starting_surface": "Ga₄₈H₃₆N₆₀, over 98.6 Å². The slab was cut from the bulk crystal, with 4 bilayers and the same ending on its back. That and the lowest 2 bilayers are held. The best arrangements from annealing with the learned potential PET-MAD-S were at most 0.01 eV lower in DFT.", "search": "Basin hopping with short anneals, on the learned potentials PET-MAD-XS and PET-MAD-S (1.6), which have no spin, tried 4,431 structures, with the added atoms on the surface, in its bonds and beneath it. The lowest structures on like materials and with other added elements were also tried here, first on a learned potential. The surface's own atoms could move, but none was added or lost beyond the exchange, which fixes only the net composition. A structure didn't count if a molecule had come off (but for a hydride that hydrogen bonds hold), if two like added atoms had bonded, if one lay among the held atoms, or if it stood over 6 Å above the starting top. DFT calculated 10 of them and relaxed 8, with PET-MAD-S choosing the optimiser's steps. The lowest in this cell needn't be the real surface's form, nor one that it can reach.", "known_errors": "This surface's values haven't been checked against measurements. On elemental metals, r²SCAN+rVV10 overbound 14 measured adatoms by a mean 12% of their bonds (0.41 eV), and RPBE erred by 5%. Against nine measured enthalpies of reactions among main-group gases, the bare electronic energies were off by a mean 2% (0.16 eV) in r²SCAN+rVV10, 8% in RPBE, 5% in rev-vdW-DF2 and 2% in HSE06. Against four of tungsten's fluorides, which also lack spin–orbit coupling, r²SCAN+rVV10 overbound by a mean 7% (0.9 eV). Removal energies haven't been checked against measurements, and aren't etch rates. They can jump by several eV between coverages, with how well the hole heals. Of about 1,600 whose remaining atoms another calculation also reached, a fifth were over 10% lower with the rest in its lowest known form. RPBE's removal energies can be far below the others'. In one test each on Si, TiN and HfO₂, relaxing the slabs in RPBE at its own volume raised them by 1, 5 and 19% (up to 0.65 eV), which closed under a fifth of that difference. A second search, twice as hard and from another seed, ended over 0.05 eV a cell above or below the first in 3 of 78 plain overlayers, and in 33 of 76 rebuilt layers. Those 33 differed by a median 3% of the mean reaction energy (0.04 eV), and four by over 10%. On the same structures and one k-point, VASP differed from our DFT code by a mean 0.7% in both 173 reaction energies (0.01 eV) and 100 removal energies (0.03 eV).", "lowest_structure_in_r²SCAN+rVV10": "The added atoms lie on the surface, and break none of its back bonds.", "reaction_energies_eV (negative is downhill)": [{"reaction": "NH₂(surface) + HCl(g) → Cl(surface) + NH₃(g)", "mean_from_the_starting_surface": {"r²SCAN+rVV10": -1.15, "RPBE": -1.08, "rev-vdW-DF2": -1.09, "HSE06": -1.15}, "methods_on_its_sign": "they agree"}, {"reaction": "NH₂(surface) + 1/2 Cl₂(g) → Cl(surface) + 1/2 N₂(g) + H₂(g)", "mean_from_the_starting_surface": {"r²SCAN+rVV10": -1.12, "RPBE": -1.18, "rev-vdW-DF2": -1.11, "HSE06": -1.02}, "methods_on_its_sign": "they agree"}], "the_modified_layer": {"about": "All in r²SCAN+rVV10, as means over each group. For the surface's own atoms, two numbers are the values before and after the modification. Bonds are judged by distance. A back bond joins two of the starting surface's atoms, other than H and terminal groups, and counts as broken once it's 25% longer or another atom has gone into it. ICOHP (more negative for a stronger covalent bond, and not a bond energy) and the bond order ICOBI come from our DFT code's own, still provisional projection, and compare only between bonds of the same elements. Bader's charges are left out where their basins are in doubt. Löwdin's depend on the projection, and show only trends.", "added_atoms": [{"atoms": "1 Cl, bonded to 1 Ga", "height_over_those_Å": 2.14, "Bader_charge_e": -0.67, "Löwdin_charge_e": -0.32, "Cl–Ga": {"length_Å": 2.226, "ICOHP_eV": -6.15, "ICOBI": 0.76}}], "lowest_and_highest_added_atom_over_the_starting_top_Å": [-0.4, -0.4], "mean_distance_to_the_nearest_like_added_atom_Å": {"Cl": 10.35}, "the_surface's_atoms": [{"atoms": "1 Ga, bonded to 1 Cl of the added atoms", "rise_Å": -0.08, "Bader_charge_e": [1.69, 1.67], "change_of_Löwdin_charge_e": -0.07, "back_bonds_an_atom": {"before": 3.0, "kept": 3.0}, "kept_back_bonds": {"to": "N", "length_Å": [1.954, 1.927], "ICOHP_eV": [-5.46, -5.74], "ICOBI": [0.643, 0.681]}}], "broken_back_bonds_in_the_cell": 0}, "levels_eV": {"about": "The edges are the highest filled and lowest empty levels on the mesh, from the vacuum over the top face. The whole slab's are often states of its untreated back, so the upper half's take only levels with a third or more of their weight above about the starting slab's middle, and can jump by 1 eV or more as a level crosses that share. They are a thin slab's, which may be surface states, and aren't the bulk's ionisation energy or electron affinity.", "edges": {"r²SCAN+rVV10": {"before": {"whole_slab": [-5.07, -2.49], "upper_half": [-5.35, -2.49]}, "after": {"whole_slab": [-5.49, -2.89], "upper_half": [-5.7, -2.89]}}, "HSE06": {"before": {"whole_slab": [-5.7, -2.14], "upper_half": [-5.94, -2.14]}, "after": {"whole_slab": [-6.13, -2.55], "upper_half": [-6.32, -2.55]}}}, "rise_of_the_vacuum_level_over_the_held_atoms'_potential": {"r²SCAN+rVV10": 0.42, "RPBE": 0.41, "rev-vdW-DF2": 0.4, "HSE06": 0.42}}, "other_structures": {"others_that_r²SCAN+rVV10_relaxed_to_within_0.01_to_0.2_eV_a_cell": 2}, "structure": {"about": "Relaxed in r²SCAN+rVV10, in Cartesian Å, and without its 96 deepest atoms.", "cell": [[10.845, 0.0, 0.0], [-4.937, 9.095, 0.0], [0.0, 0.0, 34.0]], "added": ["Cl 0.83 8.60 15.66"], "others": ["H 0.02 2.85 16.07", "H 2.77 4.26 16.06", "H 5.54 5.81 16.06", "H -2.73 7.23 16.00", "H 8.05 0.72 15.99", "H -1.14 7.27 15.73", "H 9.61 1.18 15.65", "H 7.08 5.55 15.60", "H 4.33 4.11 15.58", "H 1.55 2.61 15.58", "N -2.01 6.90 15.35", "N 0.58 2.42 15.34", "N 6.11 5.38 15.33", "N 3.37 3.89 15.32", "N 8.76 0.77 15.27", "H 1.87 6.56 14.44", "H 7.08 3.53 14.44", "H -0.98 5.07 14.43", "H 4.30 2.02 14.43", "H 1.49 0.52 14.43", "H 4.61 8.15 14.39", "Ga 8.26 1.48 13.61", "Ga -2.30 7.55 13.61", "Ga 5.77 6.04 13.60", "Ga 0.19 3.01 13.60", "Ga 2.99 4.51 13.59", "Ga 5.43 0.00 13.51", "N 7.30 3.19 13.49", "N -0.76 4.72 13.49", "N 2.04 6.23 13.48", "N 1.71 0.17 13.48", "N 4.50 1.69 13.47", "N 4.83 7.74 13.47", "N -0.61 7.77 12.65", "N 7.13 0.20 12.64", "N -3.40 6.26 12.63", "N -0.92 1.72 12.63", "N 1.87 3.24 12.62", "N 4.66 4.75 12.62", "Ga 0.31 6.07 12.61", "Ga 8.36 4.56 12.61", "Ga 3.11 7.59 12.61", "Ga 5.58 3.06 12.61", "Ga 10.83 0.01 12.60", "Ga 2.77 1.54 12.60"]}, "run_times": ["r²SCAN+rVV10 relaxation of the starting surface in our DFT code, with other functionals' single points (144 atoms): 1,325 s on 16 vCPUs (Intel Xeon).", "r²SCAN+rVV10 relaxations of a gas in our DFT code, with other functionals' single points, 5 runs (2 to 4 atoms): 29 to 291 s each on 8 vCPUs (AMD EPYC).", "r²SCAN+rVV10 relaxations with the treatment undone, in our DFT code (144 atoms): 695 s on 16 vCPUs (AMD EPYC).", "HSE06 single points in our DFT code, from r²SCAN+rVV10's states, 2 runs (142 to 144 atoms): 44 to 49 s each on one H100.", "basin hopping on the learned potentials PET-MAD-XS and PET-MAD-S (1.6), 2 runs (142 atoms): 2,297 to 2,446 s each on 16 vCPUs (AMD EPYC).", "r²SCAN+rVV10 relaxations of a coverage's candidates in our DFT code, with other functionals' single points (142 atoms): 1,097 s on 16 vCPUs (AMD EPYC).", "relaxations with a learned potential, and not DFT, 3 runs (142 atoms): 1 s each on one shared H100.", "a look for atoms to remove, on the learned potential PET-MAD-S (1.6): 2 s on 16 vCPUs (AMD EPYC)."]}